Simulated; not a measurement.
{"formula": "BaZn(BO3)F", "space_group": "P-6", "property": "core-level binding energy in X-ray photoemission", "of": {"line": "Ba 3d5/2"}, "method": {"name": "HSE06 without the valence electrons' spin–orbit coupling, with a core electron taken out of one atom in a supercell of 42 atoms, and the valence electrons relaxed (ΔSCF)", "program": "dft", "known_error": "In our tests without moments, this calculation in HSE06 put 15 measured lines of elements past Ti too low by 0.4 to 2.8 eV, and in our runs it put the 3d lines of Ba and Cs about 5 eV below estimates that add r²SCAN's shift to the metal's measured line, so only differences between one element's crystals should be set against measurements."}, "notes": ["The hole leaves the supercell charged. The DFT code adds 0.85 eV for its periodic images, with the electrons' permittivity of 2.8 to 3.0 that it gives in r²SCAN.", "Counted from the valence band's top, an energy tells as much of that top as of the atom's charge, and a spectrum that is counted from the Fermi level would lie higher.", "The energies are the calculation's own, with no measured line to set their scale. In the supercell, the DFT code's search for a lower state of the electrons was off. Satellites, vibrations and surfaces are left out.", "The remaining notes are on the crystal's structure and ground state.", "The gap in r²SCAN is typically 20 to 30% too narrow, by our tests."], "values": {"binding_energy_from_the_valence_band_top_eV": 773.71, "counted_from": "the valence band's top"}, "structure": {"cell": {"a": 5.062, "c": 4.294}, "sites": [["Ba", "1a", 0, 0, 0], ["Zn", "1d", "1/3", "2/3", 0.5], ["B", "1f", "2/3", "1/3", 0.5], ["O", "3k", 0.3837, 0.074, 0.5], ["F", "1c", "1/3", "2/3", 0]], "relaxed_in": "r²SCAN", "starting_structure": "a measured one from the Crystallography Open Database"}, "ground_state": {"method": "r²SCAN", "program": "dft", "energy_above_hull_meV_per_atom": 8, "magnetic_order": "none"}, "notes_on_the_results": {"notes": ["The same calculation in plain r²SCAN gives 777.47 eV. Part of that difference is the core's own, and alike in all of the element's crystals."]}, "run_times": {"this_property": ["HSE06 single point (7 atoms, 48 k-points): 8 s on 16 vCPUs (AMD EPYC).", "r²SCAN DFPT permittivity and Born charges with their ground state (7 atoms, 150 k-points, further k-points of its own for the field's response): 13 s on 4 vCPUs (AMD EPYC).", "pydefect, image-charge correction: 2 s on 4 vCPUs (Intel Xeon).", "HSE06 ΔSCF core-level binding energy from a ground state and a spin-polarised core-hole run (42 atoms, 2×2×2 k-mesh): 4.8 min on 16 vCPUs (AMD EPYC).", "r²SCAN single point (7 atoms, 48 k-points): 5 s on 4 vCPUs (AMD EPYC).", "r²SCAN ΔSCF core-level binding energy from a ground state and a spin-polarised core-hole run (42 atoms, 2×2×2 k-mesh): 31 s on 16 vCPUs (AMD EPYC).", "Together these used 88 vCPU-minutes."]}}